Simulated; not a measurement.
{"formula": "Ca3ZrSi2O9", "space_group": "P2_1/c", "property": "the electronic and static permittivities, Born charges and optical vibrations at Γ", "method": {"name": "the dielectric response, starting from the crystal as relaxed in revPBE+D3", "program": "our DFT code", "run_in": "revPBE+D3", "as_run": ["Our DFT code calculated the response to a field and the vibrations at Γ by perturbation theory in revPBE+D3, for the relaxed crystal."], "by_quantity": ["birefringence: revPBE+D3, of the electrons alone, at long wavelengths; in size", "refractive index: revPBE+D3, of the electrons alone, at long wavelengths"], "in_general": "Perturbation theory gives the electronic permittivity and, except in most magnets, the Born charges. Where it can't take the ground state's functional, another stands in. Harmonic vibrations give the ions' part. Against measurements, r²SCAN's electronic permittivity was typically 5% off (HSE06's 2%), at worst 31% high or 66% low, and the top frequency 3%. Across 120 crystals, r²SCAN's static permittivity was typically 4% off below 20, and 21% above. Our DFT code gives the electrons' response and force constants. A repeat uses VASP. Our own scripts take slopes where runs give only forces or Berry phases, impose symmetry and sum rules, find the modes, and apply Gonze and Lee's formulas."}, "notes": ["Our DFT code calculated the response to a field and the vibrations at Γ by perturbation theory in revPBE+D3, for the relaxed crystal."], "structure": {"cell": {"a": 7.383, "b": 10.193, "c": 10.435, "beta": 91.12}, "sites": [["Ca", "4e", 0.118, 0.171, 0.0883], ["Ca", "4e", 0.3645, 0.0791, 0.388], ["Ca", "4e", 0.3736, 0.694, 0.3999], ["Zr", "4e", 0.1228, 0.565, 0.1139], ["Si", "4e", 0.1667, 0.6228, 0.6827], ["Si", "4e", 0.4004, 0.1346, 0.8096], ["O", "4e", 0.0847, 0.0056, 0.2537], ["O", "4e", 0.0954, 0.1116, 0.5119], ["O", "4e", 0.104, 0.7364, 0.243], ["O", "4e", 0.142, 0.6165, 0.5291], ["O", "4e", 0.3044, 0.5014, 0.2632], ["O", "4e", 0.3431, 0.6096, 0.0151], ["O", "4e", 0.3546, 0.2342, 0.2254], ["O", "4e", 0.3786, 0.1657, 0.9605], ["O", "4e", 0.3838, 0.6049, 0.7271]], "relaxed_in": "revPBE+D3", "starting_structure": "a measured one from the Crystallography Open Database"}, "values": {"electronic_permittivity": 3.29, "static_permittivity": 12.5, "refractive_index": 1.815, "birefringence": 0.029, "lowest_optical_vibration_at_Γ_in_cm⁻¹": 79, "highest_vibration_at_Γ_without_the_longitudinal_shift_in_cm⁻¹": 1021, "highest_vibration_at_Γ_with_the_longitudinal_shift_in_cm⁻¹": 1061}, "notes_on_the_results": {"notes": ["Electronic permittivity ε∞, with the ions held: 3.24 along b, and from 3.30 to 3.35 in the plane of a and c, with a mean of 3.29. Well below the gap and above the vibrations, the mean gives a refractive index of 1.815, and the birefringence is 0.029.", "Born charges in e, as means over directions, with their range over an element's sites: Ca +2.39 to +2.54, Zr +4.78, Si +3.11, O −2.25 to −1.87.", "Static permittivity, with the ions free and the cell held: 12.9 along b, and from 10.8 to 13.9 in the plane of a and c, with a mean of 12.5. Of the 9.23 that the ions add to the mean, 1.01 comes from the vibration at 86 cm⁻¹ (kinetic energy 58% O and 30% Ca) and 0.78 from that at 232 cm⁻¹ (47% Ca and 43% O). The polar vibrations' mean frequency, weighted by what each adds and taken over inverse squares, is 159 cm⁻¹.", "Optical vibrations at Γ, without the longitudinal shift, run from 79 to 1021 cm⁻¹, and number 177. The lowest one's kinetic energy is 44% O, 32% Ca and 20% Zr, and the highest one's 59% O and 40% Si. With the field that a long polar wave brings, the highest frequency in any direction is 1061 cm⁻¹."]}, "run_times": {"this_calculation": ["Our DFT code, revPBE+D3 DFPT Γ-point phonons, permittivity and Born charges with their ground state (60 atoms, 12 k-points, further k-points of its own for the field's response): 8.7 min on 16 vCPUs (Intel Xeon)."]}}